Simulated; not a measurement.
{"formula": "Y6MnSi2S14", "space_group": "P3", "property": "magnetic ordering temperature, exchange couplings and magnons", "method": {"name": "r²SCAN fit to collinear orders' energies, with a classical Monte Carlo", "program": "The DFT code and UppASD 6.0.2", "known_error": "On insulators in our tests, it came within a quarter of the measured ordering temperature for 8 of 17, and was mostly too high."}, "notes": ["The couplings are from the energies of collinear orders, with the relaxed crystal held. 6 runs were made, in cells of up to 46 atoms. The k-meshes have 12 points.", "The Curie–Weiss temperature is much rougher than an ordering temperature, and can have the wrong sign where couplings compete.", "With the same couplings, quantum spins S would have mean-field and Curie–Weiss temperatures (S + 1)/S times as large as these classical ones.", "For Cr, Mn, Fe and Ni, r²SCAN's couplings are about 1.2 to 2.2 times too strong (judging by Alaei et al., arXiv:2504.15764). Classical spins order too low, which partly hides that in the temperature.", "The remaining notes are on the crystal's structure and ground state.", "r²SCAN can choose the wrong magnetic order, or give one to a crystal that really has none."], "caution": "Some of these results are doubtful; see the notes after them.", "values": {"neel_temperature_K": null}, "structure": {"cell": {"a": 9.864, "c": 5.675}, "sites": [["Y", "3d", 0.1296, 0.3573, 0], ["Y", "3d", 0.3586, 0.229, 0.5053], ["Mn", "1a", 0, 0, 0.2815], ["Si", "1b", "1/3", "2/3", 0.4115], ["Si", "1c", "2/3", "1/3", 0.9192], ["S", "1b", "1/3", "2/3", 0.7812], ["S", "1c", "2/3", "1/3", 0.2883], ["S", "3d", 0.0909, 0.2503, 0.527], ["S", "3d", 0.1066, 0.5841, 0.2637], ["S", "3d", 0.2498, 0.1569, 0.0433], ["S", "3d", 0.5222, 0.1069, 0.77]], "relaxed_in": "r²SCAN", "starting_structure": "a calculated one from the Materials Project"}, "ground_state": {"method": "r²SCAN", "program": "dft", "energy_above_hull_meV_per_atom": 0, "magnetic_order": "antiferromagnetic"}, "notes_on_the_results": {"notes": ["The fit is too poor for any of the figures below to be given as a value. Such a misfit comes from couplings of more than two spins, from orbitals that are filled differently in different orders, or from longer couplings than could be fitted.", "They are fitted to E = −Σ J e·e over pairs of unit vectors, so a positive J favours parallel spins. There are 2 couplings, out to 9.9 Å, which take in those of longer bonds. Of the couplings, 1 is too small to tell from none, and taken as none. The fit misses the energies by 0.18 meV per spin, where those energies span 2.0 meV per spin. The spins are Mn 5.0 μB, by the orders' net moments.", "The chief couplings in meV, each with the first atom's number of such neighbours and how their spins lie: Mn–Mn −0.88 (2 at 5.68 Å, opposed).", "All of one atom's couplings add up to: Mn +1.76 meV. In such a sum each counts as positive where it favours this order. In the model, parallel spins lie 1.8 meV per spin above this order, with the structure held.", "In the model this order is stable against every small turn, so no spiral, canting or other order lies lower.", "In a classical Monte Carlo (UppASD) it orders at 0.22 K, against 6.8 K in mean field. Its couplings of over a twentieth of the strongest join the spins only into chains. The Monte Carlo's figure then rests on what little holds the order together, and on the shape of the sample that was simulated, so it isn't given as a value. Whether and where the real crystal orders would also depend on quantum fluctuations and on the anisotropy, which is left out. The Curie–Weiss temperature is −6.8 K.", "Magnons, by UppASD's linear spin-wave theory without anisotropy: their band is 0.71 meV wide, and long waves travel at 0.61 km/s in the fastest direction. The long waves' speed in the slowest direction couldn't be settled.", "The remaining notes are on the crystal's structure and ground state.", "Without a U, the gap in r²SCAN of a compound with moments on an open d shell can be several times too narrow."]}, "run_times": {"this_property": ["r²SCAN single point, 6 runs (46 atoms, 12 k-points, spin-polarised): 19 to 30 s each on 16 vCPUs (AMD EPYC), summing to 2.4 min.", "UppASD, classical Heisenberg Monte Carlo temperature scan with the model's ground state and spin waves (2 spins and 2 couplings per cell, supercells of some thousands of spins): 23 s on 16 vCPUs (Intel Xeon).", "Together these used 44 vCPU-minutes."]}}